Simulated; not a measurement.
{"property": "binding of a point defect to a dislocation", "host": "SiC", "host_structure": "zinc-blende", "dislocation": "Lomer edge dislocation", "burgers_vector": "1/2⟨110⟩, 3.08 Å long", "line": "⟨110⟩", "glide_plane": "{001}", "core": "Si core", "form": "5/7 ring (rings as seen along the line)", "defect": "interstitial Ni", "series": ["Interstitials at the Lomer edge dislocation (Si core) in 3C-SiC, by defect", "Interstitial Ni at the dislocations of 3C-SiC, by dislocation"], "definition": "The defect's energy in the perfect crystal less that at its best place found at the core, each over the same cell without it, so that a positive value means attraction. The defect is defined by the atoms added and removed, and may take any shape. The main value has the Fermi level at the middle of each method's own gap, and on each side the charge that HSE06 makes stable there, among those found. The cores' own bands keep their filling.", "cell": "A periodic cell of 560 atoms, 12.3 Å long along the line, has two straight dislocations of opposite sign. Each lies 15 Å from the nearest other, and the cell was strained to cancel its mean stress, except along the line. The two cores are chemically unlike. One dislocation takes the defect.", "method": "Plane-wave PAW DFT in our DFT code, at 0 K, with no vibrations or spin–orbit coupling. Every run has a cutoff of 330 eV (the middle of its fade, and below the program's default for many elements) and Gaussian smearing of 0.01 eV. r²SCAN relaxed the structures, at its own lattice. The values in HSE06 and a dielectric-dependent r²SCAN hybrid (15.3% exact exchange, which is 1/ε∞ in r²SCAN) are single points on those. Each supercell's energy follows our DFT code's search for lower electronic states, magnetic ones included. The reference is a perfect supercell of 576 atoms with the same length along the line. Forces are under 0.02 eV/Å, at the k-point (¼, ¼, ¼). Charged cells have Kumagai and Oba's correction, with r²SCAN's static permittivity (a mean of 9.8), and the two cells are aligned by the potential at the atoms farthest from the cores. A charge counts only where our own test finds its carriers bound to the defect, and not spread through the cell or along a core. A carrier that only a hybrid's own relaxation would trap is missed.", "search": "At the core the learned potential PET-OMat made 88 relaxations, from unlike hollows and other places and from random leaps. At each charge of the main search another learned potential relaxed 68 starts. In 112 more in all, the interstitial had changed places with a near atom. DFT relaxed 10 structures: the lowest of those, and at other charges its own lowest and some with a bond opened. The perfect crystal was searched likewise, with 4 in DFT.", "known_errors": "This kind of calculation missed its small check against measurements. In Si, r²SCAN binds neutral O 44% and neutral B 90% more strongly than measured, and neutral Au 53% more weakly, though measurements average over sites. A weaker check of sites, mostly against images of nitride alloys, passed with 9 of 10: in eight cases in GaN, AlN and diamond (four from one experiment) r²SCAN puts the solute on the observed side of the core, as its size alone would, and in GaN it picks the dislocation that gathers more Al, but not the one that gathers more Mg. Binding energies in other hosts, and the charge levels, are unchecked. In 15 repeats, a cell with 1.8 times the atoms changed r²SCAN's binding by 0.025 eV (3%) on average, and by up to 0.08 eV (20%) for a charged dopant in GaAs. In 5, a longer line changed it by 0.016 eV (1%) on average. In 29 random cases, two searches from different seeds, one twice as wide and neither with exchanges of atoms, gave main values within 0.05 eV in 25. For a vacancy and an interstitial in SiC they differed by 0.6 and 0.7 eV (19 and 66%). In 6 cases the energy at some charge differed by over 0.1 eV, so the other charges and the levels are less sure. On 67 bindings in 14 semiconductors, r²SCAN in VASP differed by 0.024 eV (2%) on average, and at most by 0.18 eV (43%), for Cu in InP. That leaves out five in which VASP ended in another spin state, and those in which it gave no value. In 58 tests of r²SCAN, PBEsol and RPBE on small cells, these settings gave forces within 0.5% of those at 600 eV with the default cores.", "doubts": ["Some of these results are doubtful; see the notes after them."], "charge": {"at_the_core": 0, "in_the_perfect_crystal": 0}, "binding_energy_eV": {"r²SCAN": 3.39, "HSE06": 3.29, "dielectric-dependent r²SCAN hybrid": 3.39}, "agreement": "All find attraction. They span 0.10 eV, or 3% of their mean size.", "by_charge": {"+2": {"r²SCAN at the core": "4 C + 2 Si at 2.04–2.33 Å, 0.0 μB, but not stable while the clean core is neutral, so the core itself may hold these carriers", "r²SCAN in the perfect crystal": "4 C + 6 Si at 1.93–2.32 Å, 2.0 μB, and metastable, as freeing carriers to a band gains 0.18 eV"}, "+1": {"r²SCAN at the core": "3 C + 4 Si at 2.05–2.55 Å, 1.0 μB", "r²SCAN in the perfect crystal": "4 C + 5 Si at 1.91–2.32 Å, 1.0 μB", "binding_eV": {"r²SCAN": 3.53, "HSE06": 3.49}}, "0": {"r²SCAN at the core": "3 C + 4 Si at 2.13–2.51 Å, 0.0 μB", "r²SCAN in the perfect crystal": "4 C + 6 Si at 1.98–2.26 Å, 0.0 μB", "binding_eV": {"r²SCAN": 3.39, "HSE06": 3.29}}, "−2": {"r²SCAN at the core": "leaves electrons in a band", "r²SCAN in the perfect crystal": "not calculated"}}, "charge_levels": {"about": "Transitions between the charges that count, in eV above the perfect crystal's valence edge, so with no shallow, hydrogen-like ones. HSE06 has only the charges that r²SCAN makes stable, or nearly so, in or near its gap, at the core or in the crystal. The core's are given only within the window in which the clean core stays neutral, as judged by the clean array's bands and by opening a bond to trap two carriers.", "r²SCAN": {"crystal's_gap": 1.72, "in_the_perfect_crystal": {"+1/0": 0.23}, "window": [0.34, 1.66], "at_the_core": "none found", "binding_eV_with_the_Fermi_level_at_the_window's_ends": [3.42, 3.39]}, "HSE06": {"crystal's_gap": 2.23, "in_the_perfect_crystal": {"+1/0": 0.7}, "window": [0.34, 2.18], "at_the_core": {"+1/0": 0.9}, "binding_eV_with_the_Fermi_level_at_the_window's_ends": [3.49, 3.29]}}, "by_place": {"about": "r²SCAN's binding at each unlike place that it relaxed, with the charge 0 there and in the perfect crystal. ", "columns": ["x from the core's middle (Å)", "y", "the clean site's volume (% over the crystal's)", "nearest atoms", "binding (eV)"], "rows": [[0.7, 0.1, 18.7, "3 C + 4 Si at 2.13–2.51 Å", 3.39], [-1.4, 2.0, 15.0, "4 C + 3 Si at 2.01–2.30 Å", 1.99]]}, "structures_in_r²SCAN": {"about": "Of the main states. Atoms are given in Å from the guest, with z along the line, and at the core y normal to {001}. The crystal's nearest neighbours are 1.89 Å apart. An interstitial's clean site is the six nearest atoms of the clean cell. A Löwdin charge depends on its basis, and suits only a comparison of the two places.", "clean_core": {"period_ang": 3.08, "in_6.16_ang_of_line": {"rings_of_3_4_5_or_7_atoms": {"5": 4, "7": 4}, "atoms_without_their_four_usual_neighbours": {"Si bonded to 3 C and 1 Si": 4}}, "shortest_and_longest_bonds_ang": {"Si–C": [1.8, 2.18], "Si–Si": [2.3, 2.3]}, "least_and_greatest_bond_angle_deg": [97, 129]}, "at_the_core": {"ang_from_the_core's_middle": 0.7, "side": "level with its middle", "clean_site's_Voronoi_volume_percent_over_the_crystal's": 18.7, "electron's_potential_energy_at_the_clean_site_over_the_far_atoms'_eV": -0.37, "nearest_atoms": "3 C + 4 Si at 2.13–2.51 Å", "host_atoms_that_moved_over_0.3_bonds": 0, "Lowdin_charge_e": 0.65, "moment_added_to_the_cell_muB": 0.0, "atoms": ["Ni 0.00 0.00 0.00", "C 1.85 -1.04 0.00", "C -1.02 1.19 -1.47", "C -1.02 1.19 1.47", "Si 1.60 0.01 -1.53", "Si 1.60 0.01 1.53", "Si 0.54 -2.34 0.00", "Si -0.86 2.36 0.00", "Si -1.83 -2.26 0.00", "Si -2.73 0.19 -1.53", "Si -2.73 0.19 1.53", "C -3.04 -0.90 0.00"]}, "in_the_perfect_crystal": {"nearest_atoms": "4 C + 6 Si at 1.98–2.26 Å", "host_atoms_that_moved_over_0.3_bonds": 0, "Lowdin_charge_e": 0.7, "moment_added_to_the_cell_muB": 0.0, "relaxation_volume_from_the_cell's_pressure_ang3": 8.5, "atoms": ["Ni 0.00 0.00 0.00", "C -0.94 0.66 -1.62", "C -0.94 0.66 1.62", "C 1.87 0.66 0.00", "C 0.00 -1.99 0.00", "Si 0.92 1.31 -1.60", "Si 0.92 1.31 1.60", "Si -0.92 -1.31 -1.60", "Si -0.93 -1.31 1.60", "Si 1.85 -1.31 0.00", "Si -1.85 1.31 0.00"]}}, "notes_on_the_results": {"doubts": ["So whatever happens over about 5 Å from a core may owe more to the cell than to a lone dislocation."]}, "run_times": ["r²SCAN relaxation of the host alone in the dipole's cell, with a search for lower electronic states, in our DFT code (560 atoms): 261 s on 16 vCPUs (AMD EPYC).", "a search of a defect's sites and shapes, with the learned potential PET-OMat, 2 runs (560 to 576 atoms): 317 to 353 s each on 16 vCPUs (AMD EPYC, Intel Xeon).", "r²SCAN relaxation of the defect in the dipole's cell, with a search for lower electronic states, in our DFT code, 10 runs (561 atoms): 32 to 57 s each on one H100.", "relaxations with a learned potential, and not DFT, 14 runs (561 to 577 atoms): 7 to 24 s each on one shared H100.", "HSE06 single point of the defect in the dipole's cell, with a search for lower electronic states, in our DFT code, 3 runs (561 atoms): 48 to 90 s each on one H100.", "HSE06 single point of the host alone in the dipole's cell, with a search for lower electronic states, in our DFT code (560 atoms): 32 s on one H100.", "r²SCAN relaxation of carriers that the clean core traps, in the dipole's cell, with a search for lower electronic states, in our DFT code, 2 runs (560 atoms): 277 to 365 s each on 16 vCPUs (AMD EPYC).", "dielectric-dependent r²SCAN hybrid single point of the defect in the dipole's cell, with a search for lower electronic states, in our DFT code (561 atoms): 56 s on one H100.", "dielectric-dependent r²SCAN hybrid single point of the host alone in the dipole's cell, with a search for lower electronic states, in our DFT code (560 atoms): 39 s on one H200.", "r²SCAN relaxation of the host alone in the perfect supercell, with a search for lower electronic states, in our DFT code (576 atoms): 245 s on 16 vCPUs (AMD EPYC).", "r²SCAN relaxation of the defect in the perfect supercell, with a search for lower electronic states, in our DFT code, 4 runs (577 atoms): 22 to 64 s each on one H100.", "HSE06 single point of the defect in the perfect supercell, with a search for lower electronic states, in our DFT code, 3 runs (577 atoms): 41 to 115 s each on one H100.", "HSE06 single point of the host alone in the perfect supercell, with a search for lower electronic states, in our DFT code (576 atoms): 29 s on one H200.", "dielectric-dependent r²SCAN hybrid single point of the defect in the perfect supercell, with a search for lower electronic states, in our DFT code (577 atoms): 48 s on one H100.", "dielectric-dependent r²SCAN hybrid single point of the host alone in the perfect supercell, with a search for lower electronic states, in our DFT code (576 atoms): 36 s on one H200."]}